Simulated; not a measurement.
{"formula": "K2RuO3(OH)2", "space_group": "P2_12_12_1", "property": "altermagnetism and spin splitting", "method": {"name": "r²SCAN", "program": "dft", "known_error": "Its classing of a given order agreed with a second analysis for all 137 antiferromagnets in our tests, and r²SCAN overstated the largest splitting by 40% in the one metal that we set against photoemission (Yang et al., arXiv:2405.12575)."}, "notes": ["These values belong to the calculated collinear order, which may well not be the real one, and another order would have others.", "The splittings leave out spin–orbit coupling, and are between each band and the same band of the other spin at its k-point. A mean splitting is over a mesh of 251 k-points that is skewed to keep off the planes where symmetry allows no splitting. Bands are paired in order of energy, which understates a splitting where they cross.", "The remaining notes are on the crystal's structure and ground state.", "r²SCAN can choose the wrong magnetic order, or give one to a crystal that really has none."], "caution": "Some of these results are doubtful; see the notes after them.", "values": {"is_altermagnet": true, "largest_spin_moment_within_a_sphere_μB": 0.8, "wave_type": "d", "mean_splitting_in_the_top_1_eV_of_filled_states_eV": 0.001, "mean_splitting_in_the_bottom_1_eV_of_empty_states_eV": 0.0, "largest_splitting_in_those_filled_states_eV": 0.005, "is_clearly_below_other_sorts_of_order": false, "best_other_order_less_best_altermagnet_meV_per_magnetic_atom": 0.4}, "structure": {"cell": {"a": 6.733, "b": 7.957, "c": 10.454}, "sites": [["K", "4a", 0.0386, 0.2395, 0.1895], ["K", "4a", 0.1328, 0.896, 0.9576], ["Ru", "4a", 0.0933, 0.4372, 0.8803], ["O", "4a", 0.0212, 0.5399, 0.0509], ["O", "4a", 0.1351, 0.238, 0.9442], ["O", "4a", 0.1453, 0.9896, 0.6778], ["O", "4a", 0.1728, 0.3431, 0.7057], ["O", "4a", 0.2024, 0.4253, 0.3705], ["H", "4a", 0.1434, 0.5736, 0.0949], ["H", "4a", 0.1514, 0.222, 0.7079]], "relaxed_in": "r²SCAN", "starting_structure": "a measured one from the Crystallography Open Database"}, "ground_state": {"method": "r²SCAN", "program": "dft", "energy_above_hull_meV_per_atom": 0, "magnetic_order": "antiferromagnetic"}, "notes_on_the_results": {"notes": ["In the calculated order, spins are parallel out to 4.98 Å, and opposed in all of the Ru–Ru pairs at 5.15 Å and in all at 5.72 Å. The real crystal's pattern can be another.", "It is an altermagnet, of d-wave type. No translation or inversion takes one spin's atoms to the other's, but a twofold screw rotation does. So the two spins' bands are split, with a sign that changes across two surfaces through Γ. Of the orders that were searched, the best that isn't an altermagnet lies within 0.5 meV per Ru of it, which is too close to rank. That compares the best order of each sort on the structure and k-points of the search's rougher runs, and so leaves out what each gains by relaxing. An order that alternates from cell to cell is no altermagnet. For each of the 7 distinct ways to double the cell, the one that is most like this order was also run, with no atom moved from this order's own relaxed structure. The lowest of those, which alternates across the (001) planes, lies within 0.5 meV per Ru of it, which is too close to rank. The energy that is given for the best other order counts the lowest of the doubled cells too.", "The remaining notes are on the crystal's structure and ground state.", "Without a U, the gap in r²SCAN of a compound with moments on an open d shell can be several times too narrow.", "The ground state leaves out spin–orbit coupling, which is strong on Ru, and can change or remove the moments, and with them the order and any gap."]}, "run_times": {"this_property": ["r²SCAN single point with band energies (40 atoms, 72 k-points, bands at 125 k-points, spin-polarised): 2.8 min on 16 vCPUs (AMD EPYC).", "r²SCAN single point, 8 runs (spin-polarised): from 53 s (40 atoms, 64 k-points) to 1.8 min (80 atoms, 32 k-points) on 16 vCPUs (AMD EPYC), summing to 9.7 min.", "Together these used 3.4 vCPU-hours."]}}